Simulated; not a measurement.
{"material": "amorphous Hf₀.₆Sc₀.₄O₁.₈ on monolayer MoTe₂", "family": "amorphous insulators on monolayer channels", "design": {"channel": "MoTe2", "host": "Hf", "guest": "Sc", "share": 0.4, "nitrogen": 0}, "what": "one periodic stack of amorphous Hf₀.₆Sc₀.₄O₁.₈ and monolayer MoTe₂, with two interfaces", "formula": "Hf30Mo12Sc20H8O94Te24", "method": "A stack is periodic, with one perfect trigonal prismatic sheet of 12 formula units between the two faces of a film of the insulator. The film was melted and quenched alone by the learned potential PET-MAD, with every mass set to 25 u, and four hydrogens on each face, which extra anions balance (two H₂O in an oxide). Restraints kept it within 21 Å, the anions apart, and each hydrogen on an anion near its face. That potential, with D3's dispersion, laid the sheet on the film and set the stack's height. Then r²SCAN+rVV10 relaxed its atoms for up to about eight steps at Γ, and r²SCAN at one other k-point lined up the sheet and the film's middle by the potentials at their atoms. The insulator's edges are medians over 6 cells of the glass alone, which PET-MAD quenched and r²SCAN relaxed. They are from PBE0 with 1/ε∞ of exact exchange, in one snapshot of PET-MAD's zero-point and 300 K vibrations. The sheet is cut from the 2H crystal, as r²SCAN+rVV10 relaxes that. Its edges are the free sheet's in HSE06, each moved as spin–orbit coupling moves r²SCAN's. The code is our DFT code, but for the crystal, the spin–orbit shifts and the glass's ε∞, which are VASP's.", "check_against_measurements": {"summary": "This method failed its check, against 20 barriers for holes by photoemission on MoS₂ and WS₂ of one or more layers. A change of insulator was 1.31 eV off (root mean square), where 0.5 was allowed and predicting no change gives 1.28. The values were 1.0 eV off, and the worst, one each of TiO₂ and ZnO, 2.5 eV. Three changes of channel on silica were 0.95 eV off, against 0.57. Six conduction edges by internal photoemission were from 0.4 eV too low to 1.4 eV too high. These figures are from before hydrogen was tethered to the anions in the melt. The channel's gap, which the barrier for electrons subtracts, is unchecked, as are the density, the permittivity and the bonds.", "properties": {}}, "caveats": ["The barriers rest on the dipoles of the film's faces, which the potential and the assumed amount of hydrogen set, and the standard errors leave that out. The potential feels no long-range field, and nothing keeps a film unpolarised. So a stack's barriers are for the film's middle, between faces whose own can differ by 2 eV. An insulator that is grown on a sheet may meet it quite differently, and its screening of the sheet's gap isn't included.", "A stack has a gap if r²SCAN gives it over 0.3 eV at its one k-point. The others are averaged in, and the mean is unsound if they are the majority.", "By our own rule, a cell is partly crystallised if its cations' strongest Bragg peak is over half a perfect crystal's. Glassy ones have 0.15 to 0.4 of it, and some lie between.", "The hybrid's gaps of these glasses can miss those of real films by about 2 eV either way. Silica's is 9.9 eV against a measured 8.9 (Afanas'ev and Stesmans, 2000).", "The quick quench leaves defects in some films, such as molecules of water, or silicon with under four anions."], "this_stack": {"electron_barrier_ev": 2.062, "hole_barrier_ev": 2.637, "r2scan_gap_at_one_k_point_ev": 1.483}, "mean_of_all_stacks": {"electron_barrier_ev": 2.076, "hole_barrier_ev": 2.625, "percent_with_a_gap": 100.0}, "partly_crystallised": false, "strongest_bragg_peak_of_the_cations": 0.176, "closest_pair_across_without_hydrogen": {"atoms": "Te–O", "angstrom": 3.13}, "hydrogens_on_no_anion": 0, "oxygens_with_two_or_more_hydrogens": 0, "quench_ps": 14.7, "structure_from_learned_potential": {"lattice_angstrom": [[12.271, 0.0, 0.0], [-6.135, 10.627, 0.0], [0.0, 0.0, 25.06]], "sites_fractional": [["Mo", 0.1594, 0.6581, 0.0683], ["Te", 0.8229, 0.3245, 0.998], ["Te", 0.8252, 0.3265, 0.1418], ["Mo", 0.323, 0.99, 0.0712], ["Te", 0.9905, 0.6595, 0.9981], ["Te", 0.9939, 0.6603, 0.1386], ["Mo", 0.1588, 0.1591, 0.0705], ["Te", 0.8237, 0.8253, 0.9985], ["Te", 0.8222, 0.8253, 0.1423], ["Mo", 0.3237, 0.4893, 0.0688], ["Te", 0.9915, 0.158, 0.9987], ["Te", 0.9903, 0.1599, 0.1414], ["Mo", 0.4917, 0.825, 0.0697], ["Te", 0.1574, 0.49, 0.997], ["Te", 0.1581, 0.4918, 0.1403], ["Mo", 0.4901, 0.3243, 0.071], ["Te", 0.1585, 0.9922, 0.9988], ["Te", 0.157, 0.9922, 0.1427], ["Mo", 0.6576, 0.6581, 0.0702], ["Te", 0.3254, 0.3228, 0.9978], ["Te", 0.3242, 0.3258, 0.1425], ["Mo", 0.8237, 0.9921, 0.0703], ["Te", 0.4916, 0.6577, 0.998], ["Te", 0.4882, 0.655, 0.1404], ["Mo", 0.6577, 0.1591, 0.0706], ["Te", 0.3261, 0.8263, 0.9976], ["Te", 0.3239, 0.8216, 0.1409], ["Mo", 0.8236, 0.4913, 0.0695], ["Te", 0.4892, 0.1563, 0.0003], ["Te", 0.4906, 0.1574, 0.1426], ["Mo", 0.9909, 0.8276, 0.0701], ["Te", 0.6559, 0.4907, 0.9989], ["Te", 0.6583, 0.4913, 0.142], ["Mo", 0.9906, 0.3257, 0.0694], ["Te", 0.6582, 0.9927, 0.9986], ["Te", 0.6569, 0.9926, 0.1416], ["O", 0.1425, 0.5309, 0.4137], ["Sc", 0.2707, 0.228, 0.3243], ["O", 0.5469, 0.8164, 0.6029], ["O", 0.7194, 0.4335, 0.3357], ["Hf", 0.8747, 0.421, 0.3082], ["O", 0.8146, 0.9157, 0.4069], ["O", 0.3191, 0.9544, 0.4019], ["O", 0.8155, 0.7601, 0.5396], ["Hf", 0.1003, 0.0148, 0.5354], ["O", 0.1385, 0.7651, 0.7512], ["O", 0.0777, 0.8469, 0.5654], ["O", 0.8505, 0.2865, 0.734], ["O", 0.7531, 0.622, 0.6295], ["Sc", 0.0152, 0.3372, 0.3929], ["O", 0.0104, 0.4991, 0.6691], ["O", 0.5361, 0.109, 0.4882], ["Hf", 0.061, 0.6503, 0.5316], ["Hf", 0.895, 0.074, 0.4535], ["O", 0.5448, 0.5756, 0.6989], ["Sc", 0.0702, 0.8747, 0.7206], ["O", 0.5035, 0.2337, 0.6922], ["Sc", 0.9714, 0.0472, 0.3185], ["O", 0.5742, 0.8186, 0.2388], ["O", 0.4074, 0.6577, 0.5338], ["Sc", 0.0774, 0.339, 0.5306], ["Hf", 0.2381, 0.5291, 0.3424], ["O", 0.5621, 0.9473, 0.3431], ["O", 0.5946, 0.8324, 0.7165], ["O", 0.0201, 0.9389, 0.4624], ["O", 0.4027, 0.3503, 0.5023], ["O", 0.8902, 0.8567, 0.6991], ["O", 0.6126, 0.3546, 0.5621], ["Sc", 0.4155, 0.7686, 0.7586], ["O", 0.6065, 0.2557, 0.7955], ["O", 0.2738, 0.0233, 0.5054], ["Hf", 0.1244, 0.6956, 0.395], ["O", 0.775, 0.2841, 0.5131], ["O", 0.5978, 0.7611, 0.3408], ["Hf", 0.4182, 0.2325, 0.5541], ["Sc", 0.5238, 0.5615, 0.327], ["O", 0.0201, 0.1264, 0.519], ["O", 0.5694, 0.5844, 0.5585], ["O", 0.6462, 0.3523, 0.4318], ["Sc", 0.2605, 0.8933, 0.8047], ["Hf", 0.2834, 0.9379, 0.593], ["O", 0.4242, 0.908, 0.6474], ["Hf", 0.8675, 0.0644, 0.5849], ["O", 0.1144, 0.9417, 0.798], ["Hf", 0.3884, 0.9396, 0.4746], ["O", 0.6895, 0.0646, 0.588], ["Hf", 0.7466, 0.1207, 0.3373], ["O", 0.8243, 0.0726, 0.6666], ["Hf", 0.3639, 0.4016, 0.4289], ["Sc", 0.3623, 0.5217, 0.703], ["O", 0.4625, 0.1102, 0.5917], ["O", 0.3069, 0.6768, 0.6942], ["O", 0.9898, 0.995, 0.6023], ["O", 0.3233, 0.2481, 0.8315], ["O", 0.1887, 0.7277, 0.6039], ["O", 0.1991, 0.3261, 0.5812], ["Sc", 0.8547, 0.5265, 0.6524], ["O", 0.0529, 0.4333, 0.3167], ["O", 0.0235, 0.1182, 0.7851], ["O", 0.3544, 0.243, 0.401], ["O", 0.5357, 0.4811, 0.395], ["Hf", 0.1857, 0.1243, 0.7836], ["O", 0.3804, 0.5835, 0.4044], ["O", 0.8921, 0.5666, 0.5685], ["Hf", 0.3697, 0.4701, 0.5588], ["O", 0.3648, 0.021, 0.8704], ["O", 0.262, 0.443, 0.4873], ["Sc", 0.1686, 0.9873, 0.4097], ["O", 0.5923, 0.1673, 0.3659], ["O", 0.067, 0.2519, 0.6804], ["O", 0.3968, 0.9123, 0.2693], ["O", 0.4456, 0.3817, 0.3052], ["O", 0.7835, 0.246, 0.2808], ["O", 0.0819, 0.824, 0.3659], ["Sc", 0.9647, 0.0703, 0.7138], ["O", 0.9889, 0.7197, 0.6649], ["O", 0.928, 0.1544, 0.3702], ["O", 0.7186, 0.0613, 0.4251], ["Hf", 0.6222, 0.9649, 0.6585], ["O", 0.3925, 0.1525, 0.3157], ["O", 0.3349, 0.3473, 0.706], ["O", 0.7937, 0.0127, 0.2933], ["Sc", 0.5229, 0.402, 0.6803], ["O", 0.9121, 0.5842, 0.2631], ["Hf", 0.6207, 0.8596, 0.4102], ["Hf", 0.6673, 0.2142, 0.5756], ["O", 0.9413, 0.2523, 0.5868], ["O", 0.6369, 0.7491, 0.4654], ["Sc", 0.8208, 0.7758, 0.4537], ["O", 0.4564, 0.8256, 0.4472], ["O", 0.7791, 0.9657, 0.5164], ["O", 0.7132, 0.4525, 0.7053], ["O", 0.9694, 0.2643, 0.4641], ["Hf", 0.2999, 0.6274, 0.4678], ["O", 0.7407, 0.5821, 0.4743], ["O", 0.7749, 0.3196, 0.6367], ["Sc", 0.1376, 0.68, 0.6844], ["O", 0.3762, 0.5876, 0.7802], ["Hf", 0.4526, 0.1999, 0.8373], ["O", 0.6806, 0.6386, 0.2768], ["O", 0.1275, 0.534, 0.528], ["O", 0.4122, 0.9255, 0.7592], ["Hf", 0.4595, 0.7895, 0.2956], ["Hf", 0.3612, 0.7268, 0.6074], ["O", 0.3419, 0.0825, 0.77], ["O", 0.2181, 0.3572, 0.37], ["O", 0.1363, 0.0783, 0.7039], ["O", 0.9749, 0.6195, 0.4586], ["O", 0.2451, 0.1149, 0.5901], ["O", 0.5546, 0.3087, 0.8989], ["O", 0.3475, 0.5545, 0.6248], ["O", 0.6066, 0.0973, 0.6978], ["O", 0.2677, 0.7104, 0.3429], ["Hf", 0.9066, 0.8003, 0.6154], ["Sc", 0.6899, 0.747, 0.6881], ["Hf", 0.687, 0.2809, 0.7257], ["Hf", 0.5334, 0.3124, 0.3596], ["O", 0.8401, 0.3173, 0.3834], ["O", 0.1175, 0.1778, 0.2714], ["Sc", 0.4307, 0.0232, 0.3377], ["O", 0.1214, 0.0756, 0.3607], ["O", 0.9078, 0.87, 0.2904], ["O", 0.2368, 0.9401, 0.6697], ["O", 0.3829, 0.5947, 0.2917], ["O", 0.7515, 0.8448, 0.6176], ["Sc", 0.2163, 0.2351, 0.6482], ["O", 0.2142, 0.7468, 0.4687], ["Hf", 0.7134, 0.5465, 0.5504], ["Hf", 0.9405, 0.31, 0.6672], ["O", 0.3158, 0.7614, 0.8303], ["O", 0.9571, 0.5777, 0.3597], ["Sc", 0.7253, 0.8305, 0.2745], ["Hf", 0.8021, 0.5239, 0.413], ["O", 0.3694, 0.866, 0.5471], ["Hf", 0.6896, 0.2181, 0.445], ["Hf", 0.6395, 0.7721, 0.5468], ["O", 0.4168, 0.352, 0.6095], ["Sc", 0.9206, 0.7262, 0.3198], ["O", 0.8146, 0.6834, 0.384], ["Hf", 0.416, 0.0438, 0.7026], ["H", 0.9079, 0.5902, 0.2248], ["H", 0.6782, 0.5814, 0.2498], ["H", 0.1075, 0.2198, 0.241], ["H", 0.3322, 0.8948, 0.2435], ["H", 0.395, 0.5472, 0.8084], ["H", 0.6432, 0.3468, 0.8938], ["H", 0.2671, 0.6813, 0.8466], ["H", 0.3895, 0.9946, 0.9021]]}, "structure_after_r2scan": {"lattice_angstrom": [[12.271, 0.0, 0.0], [-6.135, 10.627, 0.0], [0.0, 0.0, 25.06]], "sites_fractional": [["Mo", 0.1047, 0.6595, 0.0697], ["Te", 0.7605, 0.3264, 0.9973], ["Te", 0.7586, 0.3286, 0.1446], ["Mo", 0.246, 0.9822, 0.0709], ["Te", 0.9261, 0.6612, 0.0025], ["Te", 0.9257, 0.6611, 0.1343], ["Mo", 0.1047, 0.1603, 0.0709], ["Te", 0.7581, 0.8282, 0.9974], ["Te", 0.7624, 0.8285, 0.1444], ["Mo", 0.2467, 0.482, 0.0702], ["Te", 0.9257, 0.1606, 0.0045], ["Te", 0.9272, 0.1619, 0.1388], ["Mo", 0.4268, 0.8395, 0.0713], ["Te", 0.0917, 0.4924, 0.996], ["Te", 0.0935, 0.4948, 0.1451], ["Mo", 0.426, 0.3394, 0.0706], ["Te", 0.0938, 0.9955, 0.9958], ["Te", 0.0924, 0.994, 0.1453], ["Mo", 0.6039, 0.6607, 0.0717], ["Te", 0.2591, 0.3268, 0.9962], ["Te", 0.2599, 0.3286, 0.1444], ["Mo", 0.7469, 0.9834, 0.0719], ["Te", 0.4264, 0.6612, 0.0041], ["Te", 0.4236, 0.6591, 0.1379], ["Mo", 0.6028, 0.1608, 0.0708], ["Te", 0.2604, 0.8282, 0.9968], ["Te", 0.2573, 0.8259, 0.1439], ["Mo", 0.7459, 0.482, 0.0695], ["Te", 0.4239, 0.1599, 0.004], ["Te", 0.4248, 0.1606, 0.1382], ["Mo", 0.9278, 0.8415, 0.0698], ["Te", 0.5913, 0.4953, 0.9961], ["Te", 0.5928, 0.4931, 0.1448], ["Mo", 0.9271, 0.34, 0.0715], ["Te", 0.5927, 0.9948, 0.997], ["Te", 0.5922, 0.996, 0.1458], ["O", 0.1545, 0.5228, 0.4143], ["Sc", 0.2839, 0.2237, 0.325], ["O", 0.561, 0.8157, 0.6015], ["O", 0.7308, 0.4278, 0.3362], ["Hf", 0.8856, 0.4145, 0.3081], ["O", 0.8222, 0.9065, 0.4054], ["O", 0.3268, 0.9426, 0.3979], ["O", 0.8293, 0.7619, 0.5409], ["Hf", 0.1151, 0.0153, 0.5334], ["O", 0.1564, 0.775, 0.7514], ["O", 0.0901, 0.8496, 0.5665], ["O", 0.8727, 0.2892, 0.7339], ["O", 0.7704, 0.6328, 0.6328], ["Sc", 0.0276, 0.3288, 0.3922], ["O", 0.028, 0.5063, 0.6701], ["O", 0.5457, 0.0965, 0.482], ["Hf", 0.0745, 0.6458, 0.5321], ["Hf", 0.9159, 0.0662, 0.4521], ["O", 0.5566, 0.5726, 0.7005], ["Sc", 0.0905, 0.8865, 0.7212], ["O", 0.5265, 0.2342, 0.6874], ["Sc", 0.9858, 0.0415, 0.3163], ["O", 0.5846, 0.8108, 0.2376], ["O", 0.4091, 0.6534, 0.535], ["Sc", 0.0916, 0.336, 0.5286], ["Hf", 0.249, 0.5216, 0.3418], ["O", 0.5744, 0.9429, 0.3411], ["O", 0.6119, 0.8313, 0.7153], ["O", 0.0219, 0.9473, 0.4609], ["O", 0.4234, 0.3552, 0.5048], ["O", 0.9084, 0.8637, 0.6998], ["O", 0.6349, 0.364, 0.5687], ["Sc", 0.4324, 0.7707, 0.7579], ["O", 0.6312, 0.2631, 0.7942], ["O", 0.2665, 0.9995, 0.4969], ["Hf", 0.1325, 0.6868, 0.3953], ["O", 0.7838, 0.2813, 0.513], ["O", 0.6091, 0.7572, 0.3399], ["Hf", 0.4437, 0.2495, 0.5596], ["Sc", 0.5373, 0.5583, 0.3302], ["O", 0.0405, 0.132, 0.5193], ["O", 0.5843, 0.5902, 0.5609], ["O", 0.6593, 0.3448, 0.4324], ["Sc", 0.2805, 0.9029, 0.8039], ["Hf", 0.2979, 0.9407, 0.5909], ["O", 0.4454, 0.911, 0.6466], ["Hf", 0.8867, 0.0697, 0.5843], ["O", 0.1475, 0.9664, 0.7936], ["Hf", 0.3943, 0.9315, 0.472], ["O", 0.7079, 0.0662, 0.5876], ["Hf", 0.7608, 0.1152, 0.336], ["O", 0.8463, 0.0804, 0.6663], ["Hf", 0.378, 0.3968, 0.43], ["Sc", 0.3737, 0.5153, 0.7048], ["O", 0.4806, 0.1127, 0.5863], ["O", 0.3223, 0.6812, 0.6941], ["O", 0.0081, 0.0002, 0.6014], ["O", 0.3593, 0.2623, 0.8298], ["O", 0.2038, 0.7298, 0.6031], ["O", 0.2163, 0.3277, 0.5806], ["Sc", 0.8739, 0.5339, 0.6535], ["O", 0.0642, 0.4272, 0.3167], ["O", 0.0654, 0.144, 0.7824], ["O", 0.3657, 0.2375, 0.4029], ["O", 0.5507, 0.4756, 0.3973], ["Hf", 0.2294, 0.1553, 0.7753], ["O", 0.3961, 0.5773, 0.4032], ["O", 0.9064, 0.5719, 0.5707], ["Hf", 0.3841, 0.4758, 0.5599], ["O", 0.3885, 0.0241, 0.8693], ["O", 0.2771, 0.4414, 0.4872], ["Sc", 0.1789, 0.9788, 0.41], ["O", 0.6042, 0.1615, 0.365], ["O", 0.089, 0.2603, 0.6786], ["O", 0.4033, 0.9005, 0.2682], ["O", 0.4585, 0.3787, 0.3077], ["O", 0.797, 0.2406, 0.2799], ["O", 0.0852, 0.8133, 0.3685], ["Sc", 0.987, 0.0803, 0.7146], ["O", 0.0076, 0.7264, 0.6653], ["O", 0.9437, 0.1461, 0.3696], ["O", 0.7321, 0.0542, 0.4231], ["Hf", 0.6433, 0.9643, 0.6577], ["O", 0.4045, 0.1488, 0.3168], ["O", 0.344, 0.3343, 0.7125], ["O", 0.8073, 0.0063, 0.2922], ["Sc", 0.5429, 0.4025, 0.6844], ["O", 0.9282, 0.5799, 0.2637], ["Hf", 0.6321, 0.8569, 0.4091], ["Hf", 0.6851, 0.2158, 0.5771], ["O", 0.9587, 0.2568, 0.5863], ["O", 0.6481, 0.7481, 0.4665], ["Sc", 0.8295, 0.7716, 0.4529], ["O", 0.4641, 0.8169, 0.4454], ["O", 0.7985, 0.9678, 0.5159], ["O", 0.7306, 0.4537, 0.7056], ["O", 0.9781, 0.2554, 0.4631], ["Hf", 0.314, 0.624, 0.4655], ["O", 0.7521, 0.5786, 0.4765], ["O", 0.7948, 0.3215, 0.6378], ["Sc", 0.1551, 0.6885, 0.6849], ["O", 0.3892, 0.5879, 0.7796], ["Hf", 0.4796, 0.204, 0.8377], ["O", 0.6977, 0.6332, 0.2808], ["O", 0.1319, 0.5248, 0.5292], ["O", 0.4322, 0.9291, 0.7588], ["Hf", 0.4709, 0.7822, 0.2943], ["Hf", 0.3758, 0.7287, 0.608], ["O", 0.3718, 0.0941, 0.7676], ["O", 0.2293, 0.3507, 0.3717], ["O", 0.1527, 0.0812, 0.6984], ["O", 0.9851, 0.6157, 0.4598], ["O", 0.2653, 0.116, 0.5851], ["O", 0.5794, 0.3009, 0.9016], ["O", 0.3621, 0.5547, 0.6273], ["O", 0.6284, 0.097, 0.6978], ["O", 0.2751, 0.7003, 0.3436], ["Hf", 0.9267, 0.8081, 0.6166], ["Sc", 0.7068, 0.7447, 0.6875], ["Hf", 0.7088, 0.2813, 0.7244], ["Hf", 0.5462, 0.3058, 0.3606], ["O", 0.8515, 0.3059, 0.3817], ["O", 0.1323, 0.1771, 0.2714], ["Sc", 0.443, 0.0175, 0.3355], ["O", 0.1347, 0.0682, 0.3597], ["O", 0.9196, 0.8631, 0.2896], ["O", 0.2582, 0.9449, 0.6684], ["O", 0.3951, 0.588, 0.2922], ["O", 0.7684, 0.8547, 0.6188], ["Sc", 0.2314, 0.2356, 0.6464], ["O", 0.2242, 0.7376, 0.4689], ["Hf", 0.7299, 0.5543, 0.5529], ["Hf", 0.9607, 0.317, 0.6663], ["O", 0.329, 0.7638, 0.8278], ["O", 0.965, 0.5673, 0.3617], ["Sc", 0.7372, 0.8244, 0.273], ["Hf", 0.8111, 0.5188, 0.4145], ["O", 0.3831, 0.8679, 0.5462], ["Hf", 0.7029, 0.2091, 0.4441], ["Hf", 0.6595, 0.7785, 0.5473], ["O", 0.4317, 0.3591, 0.6146], ["Sc", 0.9261, 0.7169, 0.3195], ["O", 0.8219, 0.6762, 0.3847], ["Hf", 0.4379, 0.0445, 0.7012], ["H", 0.9257, 0.5916, 0.2255], ["H", 0.6911, 0.5714, 0.2553], ["H", 0.1264, 0.2256, 0.2425], ["H", 0.3329, 0.8771, 0.2445], ["H", 0.408, 0.5509, 0.8094], ["H", 0.6691, 0.3498, 0.8969], ["H", 0.2739, 0.681, 0.8416], ["H", 0.4223, 0.9953, 0.8971]]}, "definitions": "The barrier for holes is the channel's valence edge less the insulator's, and that for electrons is the insulator's conduction edge less the channel's. By our own rule, the glass's valence edge passes over one filled level for every 20 anions, which in oxides usually puts it 0.2 to 0.7 eV under the highest, and with nitrogen can put it further. Its conduction edge passes over up to as many empty levels that are spread over fewer than ten atoms.", "run_times": ["r²SCAN and HSE06 on the channel in our DFT code, 2 runs (3 to 12 atoms): 17 to 235 s each on 16 vCPUs (AMD EPYC, Intel Xeon).", "melt, quench and vibrations of the glass with PET-MAD, 6 runs (98 atoms): 1,134 to 1,281 s each on 4 vCPUs (Intel Xeon).", "r²SCAN relaxation of the glass in our DFT code, 6 runs (98 atoms): 154 to 332 s each on 16 vCPUs (AMD EPYC, Intel Xeon).", "levels of the glass in our DFT code, once with HSE06 and twice with dielectric-dependent PBE0, 6 runs (98 atoms): 350 to 711 s each on 16 vCPUs (AMD EPYC, Intel Xeon).", "melt and quench of the film with PET-MAD, 16 runs (152 atoms): 2,460 to 2,853 s each on 4 vCPUs (AMD EPYC).", "relaxation of the sheet on the film with PET-MAD and D3, 16 runs (188 atoms): 469 to 1,089 s each on 4 vCPUs (AMD EPYC).", "r²SCAN+rVV10 relaxation of the stack in our DFT code, 16 runs (188 atoms): 131 to 362 s each on 16 vCPUs (AMD EPYC, Intel Xeon)."]}